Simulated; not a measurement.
{"formula": "Cs3Tl2Br7", "space_group": "I4/mmm", "property": "plasma frequency and Fermi velocity", "method": {"name": "r²SCAN+rVV10", "program": "The DFT code and BoltzTraP2 26.3.1", "known_error": "In our tests on 28 metals, its plasma frequencies missed the measured ones by 13% in the median and were mostly too high, most of all in the magnets Fe and FeSn, at 1.7 and 2.6 times the measured."}, "notes": ["BoltzTraP2 interpolated the bands from 119 irreducible k-points. The sums over the Fermi surface are at 300 K, without spin–orbit coupling. The plasma frequency is Drude's, unscreened. All electrons are taken to have one mean free path λ, which isn't calculated. Correlations that make electrons heavier are left out."], "caution": "Some of these results are doubtful; see the notes after them.", "structure": {"cell": {"a": 5.686, "c": 29.449}, "sites": [["Cs", "2a", 0, 0, 0], ["Cs", "4e", 0, 0, 0.1806], ["Tl", "4e", 0, 0, 0.3997], ["Br", "2b", 0, 0, 0.5], ["Br", "4e", 0, 0, 0.3009], ["Br", "8g", 0, 0.5, 0.0959]], "relaxed_in": "r²SCAN+rVV10", "starting_structure": "a calculated one from the Alexandria database"}, "values": {"plasma_frequency_eV": 2.26, "rms_fermi_velocity_1e5_m_per_s": 6.58, "resistivity_times_mean_free_path_1e-16_ohm_m2": 65.2, "lowest_plasma_frequency_eV": 0.06, "highest_plasma_frequency_eV": 2.76, "resistivity_times_mean_free_path_along_best_axis_1e-16_ohm_m2": 43.5, "resistivity_times_mean_free_path_along_worst_axis_1e-16_ohm_m2": null}, "ground_state": {"method": "r²SCAN+rVV10", "program": "dft", "energy_above_hull_meV_per_atom": 33, "magnetic_order": "none"}, "notes_on_the_results": {"notes": ["The plasma frequency is 2.76 eV in the ab plane and 0.06 along c, with a root mean square of 2.26. On their own k-mesh, these sums have 0.18 states per eV and atom at the Fermi level.", "The resistivity times λ is 43.5 × 10⁻¹⁶ Ω m² in the ab plane and 78000 along c, with a harmonic mean of 65.2. A product of over 999 isn't given as a value, since it is only rough, and the k-mesh's noise can make it far too low.", "A plasma frequency under 0.2 eV may be mostly the k-mesh's noise.", "The remaining notes are on the crystal's structure and ground state.", "In our runs, under 1% of the halogen-rich crystals that began from a measured structure were metals without moments. So the real crystal may distort, split its valences or take moments, and have a gap, though HSE06 seldom opened one in such a metal's own structure."]}, "run_times": {"this_property": ["r²SCAN+rVV10 single point with band energies, 5 runs (12 atoms, 100 k-points): from 7 s (bands at 22 k-points) to 23 s (bands at 320 k-points) on 16 vCPUs, summing to 82 s.", "BoltzTraP2, band interpolation and Boltzmann transport, 3 runs (12 atoms, 2 bands): from 3 s (22 irreducible k-points) to 5 s (119 irreducible k-points) on 4 vCPUs (AMD EPYC), summing to 11 s.", "Together these used 23 vCPU-minutes."]}}